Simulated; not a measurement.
{"formula": "Pd2V2O7", "space_group": "C2/c", "property": "relaxed structure and formation energy", "method": {"name": "r²SCAN", "program": "dft", "known_error": "On oxides and halides in our tests, it missed measured formation enthalpies by 0.07 eV per atom and volumes by 1% on average. Its competing phases and elements may have used any of our builds. Put on one zero, their energies agreed within 0.13 meV per atom in nine of ten, but about one magnetic run in fifty ended in another state."}, "notes": ["The hull is built from a list of measured and predicted phases of these elements, in the same method. Most of those were relaxed by a learned potential and then loosely by DFT, which in a few left the potential's cell as it was.", "In our tests the cohesive energies of 22 transition metals missed by 0.4 eV per atom on average, and a compound carries its elements' errors in proportion.", "A label such as O1 counts that element's sites, in the structure's order.", "The formation energy is relative to fcc Pd (ferromagnetic in r²SCAN, unlike the real metal; the moments lower that metal by about 10 meV per Pd atom), bcc V and O₂ molecules.", "Our list of phases has no other structure of this formula, so none was compared.", "In our tests on compounds of Rh, Ir, Pd, Pt or Au with oxygen or a halogen, the gap in r²SCAN was typically 30 to 50% narrower than HSE06's, which may itself be too wide."], "values": {"formation_energy_eV_per_atom": -1.738, "energy_above_hull_meV_per_atom": 51, "cohesive_energy_eV_per_atom": 5.14, "band_gap_eV": 1.23, "gap_is_direct": false, "least_direct_gap_eV": 1.3, "density_g_per_cm3": 4.05, "volume_Å3_per_atom": 15.89, "magnetic_order": "none", "dimensions_of_bonding": 3, "is_polar": false, "nearest_neighbours_Å": {"V–O": 1.66, "Pd–O": 1.94}, "neighbours": {"Pd": "4 O at 1.94 to 2.02 Å [PdO₄ square, angles 82 to 94°]", "V": "4 O (1 at 1.66, 1 at 1.67 and 2 at 1.78 Å) [VO₄ tetrahedron]", "O1": "2 V at 1.78 Å (129° apart)", "O2": "1 V at 1.66 Å and 1 Pd at 1.94 Å (V–O–Pd 152°)", "O3": "1 V at 1.67 Å and 1 Pd at 1.96 Å (V–O–Pd 136°)", "O4": "1 V at 1.78 Å and 2 Pd at 2.01 and 2.02 Å"}, "shortest_distances_of_other_pairs_Å": {"Pd–Pd": 3.05, "V–V": 3.21, "Pd–V": 3.32}, "lowest_mixture_of_other_formulas": [{"formula": "V2O5", "space_group": "P4/n", "share_of_atoms": 0.636, "formation_energy_eV_per_atom": -2.478, "structure_is_from": "our own calculations"}, {"formula": "PdO", "space_group": "P4_2/mmc", "share_of_atoms": 0.364, "formation_energy_eV_per_atom": -0.586, "structure_is_from": "the Materials Project"}], "energy_above_that_mixture_meV_per_atom": 51}, "structure": {"cell": {"a": 8.408, "b": 8.112, "c": 10.348, "beta": 97.89}, "sites": [["Pd", "8f", 0.2102, 0.0666, 0.4925], ["V", "8f", 0.1924, 0.2718, 0.7811], ["O", "4e", 0, 0.6335, 0.25], ["O", "8f", 0.1693, 0.0888, 0.8487], ["O", "8f", 0.1855, 0.1063, 0.1206], ["O", "8f", 0.2362, 0.2572, 0.3712]], "relaxed_in": "r²SCAN", "before_relaxation": {"source": "a calculated one from the Alexandria database", "space_group": "C2/c", "cell": {"a": 9.05, "b": 8.416, "c": 10.512, "beta": 100.1}, "sites": [["Pd", "8f", 0.2224, 0.0688, 0.494], ["V", "8f", 0.1915, 0.2668, 0.7809], ["O", "4e", 0, 0.6628, 0.25], ["O", "8f", 0.1924, 0.0854, 0.8516], ["O", "8f", 0.2032, 0.0976, 0.1226], ["O", "8f", 0.2437, 0.2534, 0.3723]]}}, "notes_on_the_results": {"notes": ["DFT reaches this structure both by itself and after a learned potential has taken the relaxation's first steps. No distortion of lower symmetry was looked for, except any that an order of spins or orbitals brings, so the crystal may be unstable against one.", "Through its 4 O, Pd shares an edge with 1 Pd, and corners with 4 V. Through its 4 O, V shares corners with 4 Pd and 1 V (V–O–V 129°).", "The V₂O₅ in the mixture lies 12 meV per atom below a measured form, which is in space group Pmmn (COD 2020756).", "No lower state came from starting with parallel or opposed spins.", "The band gap is indirect, from a point near k = (0, 0.59, 0) to Γ. The least direct gap lies at Γ. Here k is in the reciprocal axes of the conventional cell."]}, "run_times": {"relaxation_and_ground_state": ["The learned potential PET-OMat, first guess at the structure, which DFT may not use (22 atoms): 12 s on 4 vCPUs (Intel Xeon).", "r²SCAN single point, 3 runs (22 atoms): from 10 s to 12 s (both of those: 30 k-points, spin-polarised) on 16 vCPUs (AMD EPYC), summing to 33 s.", "r²SCAN single point, 2 runs (22 atoms, 18 k-points, light settings): 6 s and 14 s (spin-polarised) on 4 vCPUs (AMD EPYC).", "r²SCAN relaxation, 4 runs (22 atoms): from 7 s (18 k-points, 2 steps) to 16 s (30 k-points, 9 steps) on 16 vCPUs (AMD EPYC), summing to 42 s.", "r²SCAN single point with band energies (22 atoms, 30 k-points, bands at 79 k-points): 12 s on 16 vCPUs (AMD EPYC).", "r²SCAN single point with band energies (22 atoms, 30 k-points, bands at 14 k-points): 17 s on 4 vCPUs (AMD EPYC).", "Together these used 26 vCPU-minutes."]}}